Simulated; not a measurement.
{"formula": "CoSnTeO6", "space_group": "P-31c", "property": "magnetic ground state among collinear orders", "method": {"name": "r²SCAN+U (U = 2.3 eV on Co)", "program": "dft", "known_error": "On oxides and halides with a U in our tests, it told rightly whether a magnet has a net moment or is an antiferromagnet in 158 of 184, missed measured ordered moments by 0.3 μB on average, and gave an order to 10 of 11 that really have none. Its competing phases and elements may have used one too. Put on one zero, their energies agreed within 0.13 meV per atom in nine of ten, but about one magnetic run in fifty ended in another state."}, "notes": ["The moments are spins alone, and a site's is that within a sphere whose radius is about 0.4 of its atom's shortest bond.", "The values with spin–orbit coupling rest on a further run, with no atom moved and the spins started along c. All the others leave it out.", "In our tests on oxides, the gap in r²SCAN with a U missed measured ones by 0.5 eV on average, and was about as often too wide as too narrow."], "caution": "Some of these results are doubtful; see the notes after them.", "structure": {"cell": {"a": 5.216, "c": 8.913}, "sites": [["Co", "2b", 0, 0, 0], ["Sn", "2c", "1/3", "2/3", 0.25], ["Te", "2d", "2/3", "1/3", 0.25], ["O", "12i", 0.0189, 0.3603, 0.631]], "relaxed_in": "r²SCAN+U (U = 2.3 eV on Co)", "starting_structure": "a calculated one from the Alexandria database"}, "values": {"magnetic_order": "antiferromagnetic", "kind_of_order_is_decided_in_this_method": true, "net_moment_μB_per_formula_unit": 0.0, "site_moments_μB": {"Co": [2.68, -2.68]}, "with_spin_orbit": {"sizes_of_spin_moments_μB": {"Co": 2.68}}, "without_it_on_the_same_k_points": {"sizes_of_spin_moments_μB": {"Co": 2.68}}, "list_of_orders": [{"order": "the ground state's order (spins opposed in all of the Co–Co pairs at 4.46 Å and none at 5.22 Å)", "energy_meV_per_magnetic_atom": -5.8}, {"order": "spins opposed in none of the Co–Co pairs at 4.46 Å and 2/3 at 5.22 Å", "energy_meV_per_magnetic_atom": -4.2}, {"order": "spins opposed in half of the Co–Co pairs at 4.46 Å and 2/3 at 5.22 Å", "energy_meV_per_magnetic_atom": -3.2}, {"order": "spins opposed in half of the Co–Co pairs at 4.46 Å and none at 5.22 Å", "energy_meV_per_magnetic_atom": -2.9}, {"order": "parallel spins", "energy_meV_per_magnetic_atom": 0}]}, "ground_state": {"method": "r²SCAN+U", "program": "dft", "energy_above_hull_meV_per_atom": 63}, "notes_on_the_results": {"notes": ["By their coarse meshes of k-points, the list's energies can be several meV off.", "Spins are opposed in all of the Co–Co pairs at 4.46 Å and in none at 5.22 Å. The spins form alternating (001) layers, 4.5 Å apart.", "This is the lowest state found from eight collinear starts. The list's distances and energies, per Co, are from rougher runs with fewer k-points, on the structure relaxed from parallel spins. With the full k-points, and relaxed only where that promised a gain, this state lies 5.7 meV per Co below parallel spins. Relaxing this order promised next to no gain, so its structure is the one to which the parallel start relaxed. The list leaves out further states, from −2.2 up.", "The electrons with a U may settle in several states, and this is the lowest that a search found in this cell."]}}